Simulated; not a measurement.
{"formula": "CaCuW2O8", "space_group": "P-1", "property": "relaxed structure and formation energy", "method": {"name": "r²SCAN", "program": "dft", "known_error": "On oxides and halides in our tests, it missed measured formation enthalpies by 0.07 eV per atom and volumes by 1% on average. Its competing phases and elements may have used any of our builds. Put on one zero, their energies agreed within 0.13 meV per atom in nine of ten, but about one magnetic run in fifty ended in another state."}, "notes": ["A learned potential took the relaxation's first steps, and DFT finished it. No distortion of lower symmetry was looked for, except any that an order of spins or orbitals brings, so the crystal may be unstable against one.", "The values with spin–orbit coupling rest on a further run, with no atom moved and the spins started along c. All the others leave it out.", "The hull is built from a list of measured and predicted phases of these elements, in the same method. Most of those were relaxed by a learned potential and then loosely by DFT, which in a few left the potential's cell as it was.", "In our tests the cohesive energies of 22 transition metals missed by 0.4 eV per atom on average, and a compound carries its elements' errors in proportion.", "A label such as O1 counts that element's sites, in the structure's order.", "The formation energy is relative to fcc Ca, fcc Cu, bcc W and O₂ molecules.", "Our list of phases has no other structure of this formula, so none was compared.", "Its gap is called direct or indirect in the zone of the magnetic cell, which is twice as large as the crystal's primitive cell and folds its bands.", "r²SCAN can choose the wrong magnetic order, or give one to a crystal that really has none."], "caution": "Some of these results are doubtful; see the notes after them.", "structure": {"cell": {"a": 4.853, "b": 5.947, "c": 6.13, "alpha": 68.31, "beta": 88.49, "gamma": 67.88}, "sites": [["Ca", "1a", 0, 0, 0], ["Cu", "1f", 0.5, 0, 0.5], ["W", "2i", 0.2449, 0.5196, 0.6721], ["O", "2i", 0.1615, 0.2977, 0.4884], ["O", "2i", 0.2015, 0.3048, 0.9439], ["O", "2i", 0.2858, 0.7821, 0.7312], ["O", "2i", 0.3565, 0.6992, 0.323]], "relaxed_in": "r²SCAN", "before_relaxation": {"source": "a calculated one from the Alexandria database", "space_group": "P-1", "cell": {"a": 4.966, "b": 6.031, "c": 6.255, "alpha": 67.95, "beta": 87.99, "gamma": 67.96}, "sites": [["Ca", "1a", 0, 0, 0], ["Cu", "1f", 0.5, 0, 0.5], ["W", "2i", 0.2431, 0.5214, 0.6642], ["O", "2i", 0.1655, 0.2972, 0.4891], ["O", "2i", 0.1988, 0.3042, 0.9385], ["O", "2i", 0.2806, 0.7855, 0.7276], ["O", "2i", 0.3526, 0.6972, 0.3221]]}}, "values": {"formation_energy_eV_per_atom": -2.297, "energy_above_hull_meV_per_atom": 40, "cohesive_energy_eV_per_atom": 6.02, "band_gap_eV": 1.48, "gap_is_direct": false, "least_direct_gap_eV": 1.67, "density_g_per_cm3": 6.59, "volume_Å3_per_atom": 12.58, "magnetic_order": "antiferromagnetic", "kind_of_order_is_decided_in_this_method": true, "net_moment_μB_per_formula_unit": 0.0, "formation_energy_with_spin_orbit_eV_per_atom": -2.288, "band_gap_with_spin_orbit_eV": 1.47, "dimensions_of_bonding": 3, "is_polar": false, "nearest_neighbours_Å": {"W–O": 1.75, "Cu–O": 1.89, "Ca–O": 2.28}, "neighbours": {"Ca": "6 O (2 at 2.28, 2 at 2.31 and 2 at 2.53 Å) [CaO₆ octahedron, uneven bonds, angles 81 to 99°; 2 more O at 3.22 Å]", "Cu": "6 O (2 at 1.89, 2 at 2.09 and 2 at 2.70 Å)", "W": "6 O (4 at 1.75 to 1.93 and 2 at 2.17 Å) [WO₆ octahedron, uneven bonds, angles 71 to 106°]", "O1": "1 Cu at 1.89 Å and 2 W at 1.93 and 2.17 Å", "O2": "1 W at 1.75 Å and 1 Ca at 2.28 Å", "O3": "1 W at 1.81 Å, 1 Cu at 2.09 Å (W–O–Cu 118°) and 1 Ca at 2.53 Å", "O4": "2 W at 1.87 and 2.17 Å, 1 Ca at 2.31 Å and 1 Cu at 2.70 Å"}, "shortest_distances_of_other_pairs_Å": {"W–W": 3.21, "Cu–W": 3.34, "Ca–W": 3.61, "Ca–Cu": 3.86}, "lowest_mixture_of_other_formulas": [{"formula": "CaWO4", "space_group": "I4_1/a", "share_of_atoms": 0.5, "formation_energy_eV_per_atom": -2.876, "structure_is_from": "the Materials Project"}, {"formula": "WO3", "space_group": "Pbcn", "share_of_atoms": 0.333, "formation_energy_eV_per_atom": -2.313, "structure_is_from": "the Materials Project"}, {"formula": "CuO", "space_group": "C2/c", "share_of_atoms": 0.167, "formation_energy_eV_per_atom": -0.771, "structure_is_from": "the Materials Project"}], "energy_above_that_mixture_meV_per_atom": 40}, "notes_on_the_results": {"notes": ["Through its 6 O, Ca shares corners with 4 Cu and 8 W. Through its 6 O, Cu shares edges with 4 W, and corners with 4 Ca and 2 W. Through its 6 O, W shares edges with 2 Cu and 2 W, and corners with 4 Ca and 1 Cu.", "Without a U, the gap in r²SCAN of a compound with moments on an open d shell can be several times too narrow."]}, "run_times": {"relaxation_and_ground_state": ["The learned potential PET-MAD, first guess at the structure, which DFT may not use (12 atoms): 15 s on 4 vCPUs (AMD EPYC).", "r²SCAN single point, 4 runs (12 atoms, 64 k-points): from 10 s (light settings) to 16 s (spin-polarised) on 4 vCPUs (AMD EPYC), summing to 54 s.", "r²SCAN single point, 9 runs (spin-polarised): from 9 s (24 atoms, 32 k-points, light settings) to 29 s (24 atoms, 144 k-points) on 16 vCPUs (AMD EPYC), summing to 1.9 min.", "r²SCAN relaxation (12 atoms, 120 k-points, spin-polarised, 7 steps): 19 s on 16 vCPUs (AMD EPYC).", "r²SCAN single point with band energies, 3 runs (24 atoms, spin-polarised): from 10 s (24 k-points, bands at 14 k-points) to 42 s (144 k-points, bands at 129 k-points) on 16 vCPUs (AMD EPYC), summing to 89 s.", "r²SCAN+SOC single point with band energies (24 atoms, 24 k-points, bands at 14 k-points): 34 s on 16 vCPUs (AMD EPYC).", "Together these used 73 vCPU-minutes."]}}